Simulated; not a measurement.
{"formula": "La2Au4Ga3Al", "space_group": "P-4m2", "property": "vacancy", "of": {"defect": "Al vacancy", "charge": 0}, "method": {"name": "r²SCAN supercell, relaxed in a fixed cell", "program": "dft", "known_error": "In 25 pure metals the vacancy's energy was 0.3 eV from the measured one on average and up to 1.1 eV off; no alloy or metallic compound was checked, and of magnetic compounds only two oxides, whose O vacancies were 0.3 and 0.9 eV too high."}, "notes": ["It is in a supercell of 50 atoms that repeats every 9.9 Å.", "Its cell was run without spin, so no moment was looked for.", "In the compound the chemical potential of Al is at most its element's, and wherever it is lower, the vacancy costs less by as much.", "The values leave out spin–orbit coupling."], "structure": {"cell": {"a": 4.445, "c": 10.531}, "sites": [["La", "2g", 0, 0.5, 0.2476], ["Au", "1a", 0, 0, 0], ["Au", "1b", 0.5, 0.5, 0], ["Au", "2g", 0, 0.5, 0.6274], ["Ga", "1c", 0.5, 0.5, 0.5], ["Ga", "2g", 0, 0.5, 0.8681], ["Al", "1d", 0, 0, 0.5]], "relaxed_in": "r²SCAN", "starting_structure": "a calculated one from the Alexandria database"}, "values": {"formation_energy_with_its_atom_put_in_its_element_eV": 1.7, "the_same_with_no_atom_moved_eV": 1.8, "element_as": "fcc Al (space group Fm-3m)", "change_of_net_moment_muB": null}, "ground_state": {"method": "r²SCAN", "program": "dft", "energy_above_hull_meV_per_atom": 3, "magnetic_order": "none"}, "notes_on_the_results": {"notes": ["Relaxing moves the nearest atoms: 4 Au by 0.01 Å outwards.", "A learned potential (PET-OMat) gave DFT its first guess, and found no other low minimum by pushing the atoms around this vacancy."]}, "run_times": {"this_property": ["The learned potential PET-OMat, relaxations of a supercell with a vacancy (49 atoms, 1 defect position): 30 s on 16 vCPUs (Intel Xeon).", "r²SCAN relaxation in a fixed cell, 2 runs (18 k-points, 4 steps): 52 s (49 atoms) and 53 s (50 atoms) on 16 vCPUs (AMD EPYC).", "r²SCAN single point, 3 runs: from 33 s (49 atoms, 18 k-points) to 5.0 min (49 atoms, 144 k-points) on 16 vCPUs, summing to 6.3 min.", "r²SCAN single point (10 atoms, 90 k-points): 29 s on 4 vCPUs (AMD EPYC).", "Together these used 2.3 vCPU-hours.", "Its runs, timed or not, include those on the perfect crystal, but not any shared ones behind its element's energy."]}}